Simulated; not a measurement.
{"formula": "Bi2O2Se", "space_group": "I4/mmm", "property": "relaxed structure and ground state", "method": {"name": "B3LYP", "program": "dft", "in_general": "The crystal is relaxed with density functional theory in a plane-wave PAW code, using B3LYP, a hybrid functional that was fitted to molecules, with a fifth of exact exchange, with spin. DFT starts from a learned potential's guess (PET-MAD or PET-OMat) where that lies near the starting structure, and from the starting structure too where the guess goes far. A few collinear magnetic orders are tried wherever a moment survives, and the relaxation keeps the starting symmetry unless such an order lowers it. All this is at 0 K, for perfectly ordered crystals, without zero-point energy, spin–orbit coupling, a Hubbard U or long-range dispersion forces. Here r²SCAN relaxes each crystal first and searches its magnetic orders. B3LYP then relaxes it again on a coarser k-mesh, and its energy is corrected to the usual mesh by the change that r²SCAN shows between the two. In HSE06, where we tested it, that leaves an error of about 2 meV per atom in an insulator, and up to 20 in a metal. Where both functionals give a crystal no moments and a gap of over 0.15 eV, and r²SCAN shows that the coarser mesh displaces its structure, that is corrected in the same way.", "caveats": ["Spin–orbit coupling, which is left out, may narrow or close this gap. In our tests on 266 insulators with bismuth, pooled over methods from PBE and r²SCAN to hybrids and G₀W₀, it took 0.45 eV off the gap in the median, and up to 1.7."]}, "structure": {"cell": {"a": 3.933, "c": 12.561}, "sites": [["Bi", "4e", 0, 0, 0.3504], ["O", "4d", 0, 0.5, 0.25], ["Se", "2a", 0, 0, 0]], "relaxed_in": "B3LYP", "starting_structure": "a calculated one from the Materials Project", "before_relaxation": {"space_group": "I4/mmm", "cell": {"a": 3.891, "c": 12.249}, "sites": [["Bi", "4e", 0, 0, 0.3527], ["O", "4d", 0, 0.5, 0.25], ["Se", "2a", 0, 0, 0]]}}, "values": {"volume_Å3_per_atom": 19.43, "density_g_per_cm3": 9.04, "formation_energy_eV_per_atom": -0.884, "band_gap_eV": 1.37, "least_direct_gap_eV": 2.33, "magnetic_order": "none"}, "notes_on_the_results": {"notes": ["Relaxed Bi₂O₂Se: space group I4/mmm, 5 atoms in the primitive cell, 19.43 Å³ per atom, 9.04 g/cm³", "Neighbours: Bi has 4 O at 2.34 Å and 4 Se at 3.36 Å. O has 4 Bi at 2.34 Å. Se has 8 Bi at 3.36 Å. The shortest Bi–Bi distance is 3.75 Å.", "Formation energy: −0.884 eV per atom, from rhombohedral Bi (space group R-3m), O₂ molecules and trigonal Se (space group P3_121).", "Magnetism: no moments.", "r²SCAN had relaxed the crystal to 18.62 Å³ per atom.", "Band gap (B3LYP): 1.37 eV, indirect, from a point near k = (0.53, 0, 0) to Γ. The least direct gap is 2.33 eV, at Γ. Spin–orbit coupling, which is left out, may narrow or close this gap. In our tests on 266 insulators with bismuth, pooled over methods from PBE and r²SCAN to hybrids and G₀W₀, it took 0.45 eV off the gap in the median, and up to 1.7. On this structure r²SCAN's gap is 0.70 eV, and its least direct gap is 1.59 eV. Here k is in the reciprocal axes of the conventional cell."]}, "run_times": {"this_calculation": ["r²SCAN single point, 3 runs (5 atoms): from 3 s (147 k-points) to 6 s (512 k-points) on 4 vCPUs, summing to 14 s.", "r²SCAN relaxation, 2 runs (5 atoms): 10 s (243 k-points, 5 steps) and 12 s (400 k-points, 2 steps) on 4 vCPUs.", "B3LYP relaxation (5 atoms, 147 k-points, 6 steps): 12 min on 16 vCPUs (Intel Xeon).", "r²SCAN single point with band energies, 2 runs (5 atoms, 243 k-points): 4 s (bands at 15 k-points) and 6 s (bands at 127 k-points) on 4 vCPUs (Intel Xeon).", "B3LYP single point (5 atoms, 147 k-points): 5.4 min on 16 vCPUs (Intel Xeon).", "B3LYP single point with band energies (5 atoms, 147 k-points, bands at 5 k-points): 14 min on 16 vCPUs (Intel Xeon).", "Together these used 8.2 vCPU-hours."]}}